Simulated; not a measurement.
{"formula": "K4Ge(P2S6)2", "space_group": "C2/c", "property": "the gap in a hybrid whose share of exact exchange follows the crystal's screening", "method": {"name": "a dielectric-dependent hybrid, starting from the crystal as relaxed in r²SCAN+rVV10", "program": "dft", "run_in": "DD-r²SCANH with spin–orbit coupling", "in_general": "DD-r²SCANH is r²SCAN with a share 1/ε∞ of exact exchange at every range. Elements beyond Ni bring spin–orbit coupling, except beside some lanthanides. Zero-point motion, narrowing wide gaps by up to 1 eV, is omitted. Allowing for both, over 39 solids (Riemelmoser et al., 2026, Nat. Commun. 17, 8323) its mean error was 0.1 eV for gaps under 4.5 eV and 0.4 above. HSE06 rivals it only below 2 eV. The DFT code gives the permittivity and the levels, and our own scripts find the band edges among them.", "caveats": ["This hybrid has no fitted number, but its authors chose r²SCAN as its base by agreement with measured band gaps, and this crystal may have been among those compared."]}, "values": {"band_gap_by_DD-r²SCANH_in_eV": 4.01, "excess_of_the_least_direct_gap_over_the_band_gap_by_DD-r²SCANH_in_eV": 0.06, "electronic_permittivity_by_r²SCAN": 4.17}, "structure": {"cell": {"a": 11.992, "b": 7.764, "c": 23.176, "beta": 99.81}, "sites": [["K", "8f", 0.0972, 0.0883, 0.1857], ["K", "8f", 0.1845, 0.4766, 0.545], ["Ge", "4e", 0, 0.541, 0.25], ["P", "8f", 0.0963, 0.2844, 0.8748], ["P", "8f", 0.1494, 0.437, 0.3839], ["S", "8f", 0.0409, 0.2999, 0.4199], ["S", "8f", 0.0678, 0.323, 0.6789], ["S", "8f", 0.0789, 0.2067, 0.9532], ["S", "8f", 0.1444, 0.3748, 0.2918], ["S", "8f", 0.1915, 0.1484, 0.8289], ["S", "8f", 0.1906, 0.0686, 0.5777]], "relaxed_in": "r²SCAN+rVV10", "starting_structure": "a measured one from the Crystallography Open Database"}, "notes_on_the_results": {"notes": ["The DFT code calculated the crystal as relaxed in r²SCAN+rVV10, with no atom moved, in the dielectric-dependent hybrid DD-r²SCANH, which here is r²SCAN with 24.0% exact exchange at every range.", "That share is the inverse of the electronic permittivity, which by perturbation theory in r²SCAN is 4.17, the mean of the principal values 3.81, 4.13 and 4.57.", "Band gap in DD-r²SCANH, with spin–orbit coupling: 4.01 eV, indirect, from a point near k = (0.38, 0, −0.61) to a point near k = (0, 0.21, 0). At their nearest, the two edges' k-points lie 0.29 Å⁻¹ apart. The least direct gap is 4.07 eV, at Γ. Without the coupling the band gap is the same. Here k is in the reciprocal axes of the conventional cell."]}, "run_times": {"this_calculation": ["r²SCAN DFPT permittivity and Born charges with their ground state (42 atoms, 15 k-points, further k-points of its own for the field's response): 62 s on 16 vCPUs (AMD EPYC).", "r²SCAN-based global hybrid single point with band energies (42 atoms, 9 k-points, bands at 7 k-points): 6.1 min on 32 vCPUs (Intel Xeon).", "r²SCAN+SOC single point with band energies (42 atoms, 9 k-points, with a search for the band edges over many further k-points): 34 s on 16 vCPUs (AMD EPYC).", "r²SCAN-based global hybrid+SOC single point with band energies (42 atoms, 9 k-points, bands at 3 k-points): 42 min on 32 vCPUs (AMD EPYC).", "Together these used 26 vCPU-hours."]}}